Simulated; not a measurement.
{"formula": "In6TeO12", "space_group": "R-3", "property": "point defect", "of": {"defect": "In vacancy"}, "method": {"name": "HSE06 supercell at one k-point, with the atoms held where r²SCAN left them after a search in PBEsol, and corrected for its size", "program": "VASP 6.6.1, with our DFT code for the band gap and the permittivities, and pydefect 0.10.1 for the correction", "known_error": "This sort of defect wasn't checked systematically, but donors' levels deeper than 0.1 eV were 0.3 eV from measured ones on average, and anion vacancies' 0.5 eV."}, "notes": ["Charges from +3 to −3 were calculated, in a supercell of 76 atoms whose images lie 9.5 Å apart. There, at one mean-value k-point, away from Γ, VASP relaxed 66 defect structures with PBEsol, and then, with r²SCAN, the best at each charge that the defect held. A relaxation stops, often at its first step in the second functional, once it is predicted to gain under 4 meV more in the first or 8 meV in the second, and that gain is counted. One that runs out of steps may have up to 50 meV left. The size correction (after Kumagai and Oba) uses a static permittivity of 14.0 to 15.0 by axis.", "VASP then ran HSE06 on seven of the defect's structures and on the perfect cell, with the atoms held. Those are the states that were stable in r²SCAN or might become so, and the hybrid hasn't tested any other charge. The valence-band top is the perfect cell's highest level, moved by r²SCAN's step from its k-point to the true top, and the gap of 2.9 eV is HSE06's by our DFT code. These values leave out spin–orbit coupling, which hardly changes the ground state's gap.", "The remaining notes are on the crystal's structure and ground state.", "The gap of an oxide of Zn, Cd, In or tetravalent Sn in r²SCAN is often half the real one."], "caution": "Some of these results are doubtful; see the notes after them.", "structure": {"cell": {"a": 9.479, "c": 9.016}, "sites": [["In", "18f", 0.0361, 0.2507, 0.6447], ["Te", "3a", 0, 0, 0], ["O", "18f", 0.0221, 0.2207, 0.3962], ["O", "18f", 0.0272, 0.1839, 0.8842]], "relaxed_in": "r²SCAN", "starting_structure": "a calculated one from the Materials Project"}, "values": {"stable_charges": null, "transition_levels": null}, "ground_state": {"method": "r²SCAN", "program": "our DFT code", "energy_above_hull_meV_per_atom": 4, "magnetic_order": "none"}, "notes_on_the_results": {"notes": ["Its levels in HSE06 aren't settled, since not every run finished soundly.", "Counting from the valence-band top, the study from r²SCAN's energies, in the same gap, has (+3/+2) at 0.40 eV; (+2/+1) at 1.09 eV; (+1/0) at 1.76 eV; (0/−2) at 1.89 eV; (−2/−3) at 1.93 eV.", "These further numbers aren't settled. By HSE06's own states, at +3, +2, +1, 0, −1 and −3, (+3/+1) lies 0.82 eV above the valence-band top, (+1/0) lies 1.11 eV below the conduction-band bottom and (0/−3) lies 0.94 eV below the conduction-band bottom."]}, "run_times": {"this_property": ["Our DFT code, HSE06 single point with band energies (19 atoms, 54 k-points, bands at 2 k-points): 71 s on 16 vCPUs (AMD EPYC).", "Our DFT code, r²SCAN single point with band energies (19 atoms, 100 k-points, bands at 4 k-points): 13 s on 4 vCPUs (AMD EPYC).", "Our DFT code, r²SCAN DFPT Γ-point phonons, permittivity and Born charges with their ground state (19 atoms, 81 k-points, further k-points of its own for the field's response): 58 s on 16 vCPUs (AMD EPYC).", "pydefect, finite-size charge corrections, 76 runs: 2 to 4 s each on 4 vCPUs, summing to 3.0 min.", "Its runs, timed or not, include those on the perfect crystal, and the semilocal search for the defect's structures."]}}